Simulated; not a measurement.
{"formula": "PbSb2Te4", "space_group": "R-3m", "property": "infrared spectrum", "method": {"name": "r²SCAN+rVV10, from the harmonic vibrations at Γ and the Born charges, with the response to a field in r²SCAN", "program": "dft", "known_error": "In our tests of r²SCAN on 200 measured infrared and Raman lines of 41 crystals, half of the frequencies were within 1.6% and nine in ten within 7%, soft ones worst, but no intensity was compared with a measurement."}, "notes": ["By symmetry, the optical modes are 3A1g + 3Eg, seen in Raman spectra alone; and 3A2u + 3Eu, seen in infrared spectra alone.", "Only a few kinds of bond are examined in naming a mode's motion, so it may also stretch others.", "The lines are at their harmonic, transverse frequencies. Stability away from Γ wasn't calculated. Intensities are areas, averaged over directions and for a mole of the formula as it's written. A relative one has the largest as 100, and is null where symmetry forbids the line. Brackets give the direction of the field that is absorbed. Only the main shares of the kinetic energy are given.", "The remaining notes are on the crystal's structure and ground state.", "Without spin–orbit coupling, the gap in r²SCAN+rVV10 of a compound of Pb, Bi or Po can be far wider than the real one, as it is in PbTe and Bi₂Te₃.", "With spin–orbit coupling a gap in r²SCAN+rVV10 is usually too narrow, so it needn't be nearer the real one than the gap without."], "caution": "Some of these results are doubtful; see the notes after them.", "values": {"infrared_active_lines": 6, "strongest_line_cm-1": 55, "its_intensity_km_per_mol": 3578, "total_intensity_km_per_mol": 5691, "highest_polar_longitudinal_frequency_cm-1": 163, "lines": [{"frequency_cm-1": 33, "symmetry": "Eg", "relative_intensity": null, "raman_active": true, "kinetic_energy": "Sb 58%, Te 42%"}, {"frequency_cm-1": 50, "symmetry": "Eu (⊥ c)", "relative_intensity": 33, "raman_active": false, "kinetic_energy": "Pb 70%, Te 30%"}, {"frequency_cm-1": 51, "symmetry": "A1g", "relative_intensity": null, "raman_active": true, "kinetic_energy": "Te 62%, Sb 38%"}, {"frequency_cm-1": 55, "symmetry": "Eu (⊥ c)", "relative_intensity": 100, "raman_active": false, "kinetic_energy": "Sb 61%, Te 38%", "motion": "stretches Sb–Te"}, {"frequency_cm-1": 77, "symmetry": "A2u (∥ c)", "relative_intensity": 0, "raman_active": false, "kinetic_energy": "Pb 48%, Te 42%"}, {"frequency_cm-1": 94, "symmetry": "Eg", "relative_intensity": null, "raman_active": true, "kinetic_energy": "Te 81%, Sb 19%", "motion": "stretches Sb–Te"}, {"frequency_cm-1": 103, "symmetry": "A2u (∥ c)", "relative_intensity": 17, "raman_active": false, "kinetic_energy": "Te 67%, Pb 28%"}, {"frequency_cm-1": 107, "symmetry": "Eu (⊥ c)", "relative_intensity": 6, "raman_active": false, "kinetic_energy": "Te 80%"}, {"frequency_cm-1": 109, "symmetry": "Eg", "relative_intensity": null, "raman_active": true, "kinetic_energy": "Te 77%, Sb 23%", "motion": "stretches Sb–Te"}, {"frequency_cm-1": 115, "symmetry": "A1g", "relative_intensity": null, "raman_active": true, "kinetic_energy": "Te 100%"}, {"frequency_cm-1": 158, "symmetry": "A2u (∥ c)", "relative_intensity": 3, "raman_active": false, "kinetic_energy": "Sb 60%, Te 37%", "motion": "stretches Sb–Te"}, {"frequency_cm-1": 166, "symmetry": "A1g", "relative_intensity": null, "raman_active": true, "kinetic_energy": "Sb 62%, Te 38%", "motion": "stretches Sb–Te"}]}, "structure": {"cell": {"a": 4.363, "c": 42.3}, "sites": [["Pb", "3a", 0, 0, 0], ["Sb", "6c", 0, 0, 0.4265], ["Te", "6c", 0, 0, 0.132], ["Te", "6c", 0, 0, 0.2862]], "relaxed_in": "r²SCAN+rVV10", "starting_structure": "a calculated one from the Materials Project"}, "ground_state": {"method": "r²SCAN+rVV10", "program": "dft", "energy_above_hull_meV_per_atom": 7, "magnetic_order": "none"}, "notes_on_the_results": {"notes": ["The Born charges, as means over directions and each element's atoms, are 5.73 for Pb, 7.01 for Sb and −4.94 for Te. A line's dipole needn't follow from the mean Born charges, since their principal values run from 3.25 to 8.89 for Sb and from −6.32 to −1.06 for Te.", "Spin–orbit coupling closes the gap in r²SCAN+rVV10, so these values, which leave it out, may be far off."]}, "run_times": {"this_property": ["r²SCAN+rVV10 finite-difference Γ-point phonons with their ground state (7 atoms, 196 k-points): 63 s on 16 vCPUs (Intel Xeon).", "r²SCAN DFPT permittivity and Born charges with their ground state (7 atoms, 196 k-points, 392-point k-mesh for the density and further k-points of its own for the field's response): 6.4 min on 4 vCPUs (Intel Xeon 6975P-C).", "Together these used 42 vCPU-minutes."]}}